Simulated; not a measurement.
{"formula": "Rb3P6N11", "space_group": "P4_132", "property": "thermal expansion", "method": {"name": "the quasi-harmonic approximation to first order (Grüneisen's relation), by finite displacements in r²SCAN", "program": "The DFT code for the forces and stresses, with our own scripts for the phonons and their sums", "known_error": "In our test of r²SCAN on 31 insulators without moments, mostly simple and all bonded in three dimensions, the mean coefficient near 300 K was typically 9% from the measured one, and nine in ten were within 20%."}, "notes": ["The phonons are frozen waves at one special wavevector, in a supercell of 160 atoms, with the crystal pulled and pushed by up to 0.8%.", "The modes and the stiffness are kept as at 0 K, so above 300 K a real crystal's coefficient usually rises further than these do.", "The full quasi-harmonic approximation, which lets the crystal soften as it swells and here, as a simplification, takes each frequency as a straight line in the strain, tends to overshoot in insulators.", "In our test, a finer set of wavevectors typically moved the Grüneisen parameter of a group of modes by under 0.1, but by up to 0.4, and its mean frequency by up to 6%.", "The listed modes are at the volume of 0 K, and their Grüneisen parameters are for pressure from all sides. A single mode's is less sure than a group's, above all at a low frequency.", "Left out are defects, melting and other changes of phase, and any anharmonicity beyond the modes' shift with strain.", "A mean coefficient is over the directions, and at one temperature unless a range is named. The bulk moduli are Reuss's bound. Those at 0 and 300 K are the static lattice's at those temperatures' volumes, so they have only the softening that comes from swelling. The modes are grouped by frequency, and their Grüneisen parameters are weighted by heat capacity. Those, the thermal pressures and any compliances are at the volume of 0 K with zero-point motion, and the mean coefficient is the thermal pressure over three times the modulus there.", "The remaining notes are on the crystal's structure and ground state.", "The gap in r²SCAN is typically 20 to 30% too narrow, by our tests."], "structure": {"cell": {"a": 10.525}, "sites": [["Rb", "4a", 0.375, 0.375, 0.375], ["Rb", "8c", 0.7619, 0.7619, 0.7619], ["P", "24e", 0.0405, 0.8206, 0.5475], ["N", "8c", 0.1994, 0.1994, 0.1994], ["N", "12d", 0.125, 0.1914, 0.4414], ["N", "24e", 0.0109, 0.3466, 0.2767]], "relaxed_in": "r²SCAN", "starting_structure": "a calculated one from the Materials Project"}, "values": {"mean_linear_expansion_at_300_K_1e-6_per_K": 6.1, "mean_linear_expansion_by_temperature_1e-6_per_K": {"100 K": 4.2, "200 K": 5.3, "300 K": 6.1, "400 K": 6.7, "500 K": 7.1, "700 K": 7.7, "1000 K": 8.1, "1300 K": 8.2}, "mean_linear_expansion_from_300_to_1000_K_1e-6_per_K": 7.4, "fully_quasi_harmonic_expansion_at_300_K_1e-6_per_K": 6.3, "mean_gruneisen_parameter_at_300_K": 0.72, "mean_frequency_by_third_of_the_modes_cm-1": {"lowest": 157, "middle": 497, "highest": 984}, "gruneisen_parameter_by_third_of_the_modes": {"lowest": 1.1, "middle": 0.2, "highest": 0.5}, "part_of_mean_expansion_by_third_of_the_modes_1e-6_per_K": {"lowest": 4.8, "middle": 0.7, "highest": 0.5}, "thermal_pressure_at_300_K_MPa_per_K": 1.2, "zero_point_swelling_percent_of_volume": 0.75, "volume_at_300_K_Å3_per_atom": 14.74, "density_at_300_K_g_per_cm3": 3.36, "static_bulk_modulus_GPa": 70, "bulk_modulus_at_0_K_GPa": 67, "bulk_modulus_at_300_K_GPa": 66, "heat_capacity_at_constant_pressure_at_300_K_J_per_K_mol_atoms": 15.0, "specific_heat_at_300_K_J_per_g_K": 0.503, "calculated_wavevectors": [{"at": "X", "modes_as_cm-1_and_gruneisen_parameter": [[42, 2.5], [42, 2.5], [44, 2.6], [44, 2.6], [45, 2.8], [45, 2.8], [47, 2.6], [47, 2.6], [55, 1.0], [55, 1.0], [59, 0.0], [59, 0.0], [62, 0.9], [62, 0.9], [69, 1.4], [69, 1.4], [72, 4.1], [72, 4.1], [73, 3.5], [73, 3.5], [77, 0.3], [77, 0.3], [78, 2.0], [78, 2.0], [84, 0.3], [84, 0.3], [87, 0.6], [87, 0.6], [95, 1.4], [95, 1.4], [97, 1.9], [97, 1.9], [98, 1.6], [98, 1.6], [99, 1.5], [99, 1.5], [115, 1.3], [115, 1.3], [123, 1.0], [123, 1.0], [125, 1.7], [125, 1.7], [145, 1.2], [145, 1.2], [157, 0.4], [157, 0.4], [168, 0.6], [168, 0.6], [189, 0.46], [189, 0.46], [194, 0.6], [194, 0.6], [197, 0.42], [197, 0.42], [226, 0.55], [226, 0.55], [230, 0.53], [230, 0.53], [237, 0.09], [237, 0.09], [238, 0.37], [238, 0.37], [253, 0.27], [253, 0.27], [259, 0.51], [259, 0.51], [276, 0.28], [276, 0.28], [286, 0.23], [286, 0.23], [293, 0.32], [293, 0.32], [309, 0.26], [309, 0.26], [324, 0.09], [324, 0.09], [325, 0.13], [325, 0.13], [338, 0.15], [338, 0.15], [340, 0.11], [340, 0.11], [348, 0.14], [348, 0.14], [349, 0.15], [349, 0.15], [362, 0.27], [362, 0.27], [365, 0.11], [365, 0.11], [369, 0.17], [369, 0.17], [378, 0.33], [378, 0.33], [383, 0.26], [383, 0.26], [388, 0.17], [388, 0.17], [404, 0.36], [404, 0.36], [412, 0.24], [412, 0.24], [420, 0.04], [420, 0.04], [424, 0.27], [424, 0.27], [428, 0.21], [428, 0.21], [436, 0.26], [436, 0.26], [447, 0.31], [447, 0.31], [448, 0.13], [448, 0.13], [454, 0.24], [454, 0.24], [461, 0.09], [461, 0.09], [468, 0.24], [468, 0.24], [471, 0.38], [471, 0.38], [487, 0.33], [487, 0.33], [496, 0.42], [496, 0.42], [512, 0.21], [512, 0.21], [516, 0.38], [516, 0.38], [519, 0.29], [519, 0.29], [541, 0.19], [541, 0.19], [561, 0.16], [561, 0.16], [562, 0.13], [562, 0.13], [569, 0.14], [569, 0.14], [573, 0.19], [573, 0.19], [576, 0.21], [576, 0.21], [576, 0.17], [576, 0.17], [603, 0.24], [603, 0.24], [621, 0.26], [621, 0.26], [679, 0.26], [679, 0.26], [709, 0.56], [709, 0.56], [718, 0.56], [718, 0.56], [735, 0.64], [735, 0.64], [762, 0.59], [762, 0.59], [764, 0.47], [764, 0.47], [777, 0.49], [777, 0.49], [791, 0.48], [791, 0.48], [797, 0.57], [797, 0.57], [806, 0.68], [806, 0.68], [811, 0.45], [811, 0.45], [828, 0.66], [828, 0.66], [835, 0.5], [835, 0.5], [848, 0.37], [848, 0.37], [853, 0.5], [853, 0.5], [864, 0.39], [864, 0.39], [867, 0.37], [867, 0.37], [875, 0.37], [875, 0.37], [879, 0.44], [879, 0.44], [884, 0.36], [884, 0.36], [885, 0.36], [885, 0.36], [910, 0.33], [910, 0.33], [913, 0.34], [913, 0.34], [915, 0.33], [915, 0.33], [926, 0.37], [926, 0.37], [929, 0.33], [929, 0.33], [929, 0.38], [929, 0.38], [994, 0.2], [994, 0.2], [1001, 0.23], [1001, 0.23], [1014, 0.27], [1014, 0.27], [1019, 0.26], [1019, 0.26], [1059, 0.16], [1059, 0.16], [1062, 0.24], [1062, 0.24], [1105, 0.88], [1105, 0.88], [1108, 0.87], [1108, 0.87], [1161, 0.72], [1161, 0.72], [1183, 0.72], [1183, 0.72], [1190, 0.74], [1190, 0.74], [1199, 0.75], [1199, 0.75], [1210, 0.68], [1210, 0.68], [1214, 0.74], [1214, 0.74], [1221, 0.74], [1221, 0.74], [1239, 0.7], [1239, 0.7], [1249, 0.69], [1249, 0.69], [1256, 0.7], [1256, 0.7]]}]}, "ground_state": {"method": "r²SCAN", "program": "dft", "energy_above_hull_meV_per_atom": 0, "magnetic_order": "none"}, "notes_on_the_results": {"notes": ["The wavevectors were chosen by the learned potentials PET-OMAD and PET-MAD, which give 7.6 and 8.1 × 10⁻⁶/K for the mean coefficient at 300 K, on structures that the potentials relaxed and DFT didn't. In our tests on smaller cells such a set typically missed a denser one's mean coefficient by 1%, and one time in ten by 4%.", "No mode at these wavevectors has a negative Grüneisen parameter.", "In DFT the crystal has no imaginary mode at the wavevectors that were calculated for these numbers, near the volume that zero-point motion gives it. It is stable throughout the zone in the learned potentials PET-OMAD, PET-MAD and PET-OMat, on structures that the potentials relaxed and DFT didn't.", "A separate calculation of its harmonic spectrum, by frozen waves, found no imaginary mode at its own wavevectors."]}, "run_times": {"this_property": ["The learned potential PET-OMAD, relaxation, and quasi-harmonic phonons in supercells (80-atom unit cell): 6.5 min on 16 vCPUs (Intel Xeon).", "The learned potential PET-MAD, relaxation, and quasi-harmonic phonons in supercells (80-atom unit cell): 13 min on 16 vCPUs (AMD EPYC).", "The learned potential PET-OMat, relaxation, and quasi-harmonic phonons in supercells (80-atom unit cell): 8.8 min on 16 vCPUs (AMD EPYC).", "r²SCAN single point, 86 runs: from 9 s (80 atoms, 3×3×3 k-mesh) to 3.9 min (160 atoms, 9 k-points) on 16 vCPUs, summing to 69 min.", "Together these used 26 vCPU-hours."]}}